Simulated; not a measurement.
{"formula": "LaTa2Ir2", "space_group": "I4/mmm", "property": "Mössbauer parameters", "of": {"nucleus": "193Ir"}, "method": {"name": "r²SCAN", "program": "dft", "known_error": "These runs use's own PAW data, which differ from the ground state's."}, "notes": ["Spin–orbit coupling is left out, which can move the gradients at and beside Ta and Ir. In our tests it moved some heavy elements' by next to nothing, and Bi's in Bi₂Se₃ by over half."], "values": {"sites": {"Ir": {"isomer_shift_mm_per_s": 2.68, "quadrupole_splitting_mm_per_s": -3.06, "Vzz_1e21_V_per_m2": -19.8, "asymmetry": 0, "Vzz_axis": "along c (towards a neighbouring Ir)"}}}, "structure": {"cell": {"a": 4.458, "c": 10.697}, "sites": [["La", "2a", 0, 0, 0], ["Ta", "4d", 0, 0.5, 0.25], ["Ir", "4e", 0, 0, 0.3718]], "relaxed_in": "r²SCAN", "starting_structure": "a calculated one from the Open Quantum Materials Database"}, "ground_state": {"method": "r²SCAN", "program": "dft", "energy_above_hull_meV_per_atom": 0, "magnetic_order": "none"}, "notes_on_the_results": {"notes": ["The parameters are for atoms at rest. Velocities are for the γ ray of 73 keV. The splitting has the sign of eQVzz, for the ground level's tabulated quadrupole moment Q of +751 mb (Stone, IAEA, INDC(NDS)-0833, 2021).", "By Löwdin's projections in the DFT code, Ir's d orbitals hold 7.87 electrons, and dxy + dx²−y² − (dxz + dyz)/2 − dz² is −0.03, with z along the axis of Vzz. These counts move charge from anions to cations, so they compare only between sites with like neighbours, and to about 0.03 electron. A positive imbalance makes Vzz more positive, but uneven p orbitals, which aren't counted, often outweigh it.", "The isomer shift is against Ir metal, from the density at the nucleus by a straight line that is fitted to the measured shifts of 7 sites. So few sites make the known error itself unsure, and five of them are complex ions, which we calculated in salts of our own choice."]}, "run_times": {"this_property": ["r²SCAN single point with electric field gradients (5 atoms, 3,888 k-points): 46 s on 4 vCPUs (Intel Xeon).", "r²SCAN single point with electric field gradients on a coarser k-mesh as a check (5 atoms, 1,728 k-points): 51 s on 4 vCPUs (Intel Xeon).", "r²SCAN single point (5 atoms, 864 k-points): 12 s on 4 vCPUs (AMD EPYC).", "Together these used 7.3 vCPU-minutes."]}}